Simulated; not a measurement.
{"formula": "K2Pb(SeO3)2", "space_group": "R-3m", "property": "spin–orbit splittings at the band edges", "method": {"name": "r²SCAN with spin–orbit coupling", "program": "dft", "known_error": "In our tests on 11 semiconductors with no atom heavier than tellurium, r²SCAN's split-off energies were typically 5% under the measured ones (in Carrier and Wei, arXiv:cond-mat/0403409), while its gaps are usually too narrow, and its spin splittings have had only one test against measurement (Sakano et al., arXiv:1205.3005)."}, "notes": ["The bands, and so the gap, were made self-consistent with spin–orbit coupling, with no atom moved.", "The crystal has an inversion, which with time reversal keeps every level twofold, so no band's spins are split.", "Coordinates of k are in the reciprocal axes of the conventional cell.", "The remaining notes are on the crystal's structure and ground state.", "The gap in r²SCAN is typically 20 to 30% too narrow, by our tests.", "With spin–orbit coupling a gap in r²SCAN is usually too narrow, so it needn't be nearer the real one than the gap without."], "values": {"r²SCAN_gap_without_the_coupling_eV": 3.64, "r²SCAN_gap_with_the_coupling_eV": 3.29, "valence_top_at": "near k = (0.29, 0.42, 0.5)", "conduction_bottom_at": "zone-boundary point k = (0, 0, 1.5)", "valence_spin_splitting_meV": 0, "valence_spin_splitting_coefficient_α_eV_Å": 0, "conduction_spin_splitting_meV": 0, "conduction_spin_splitting_coefficient_α_eV_Å": 0}, "structure": {"cell": {"a": 5.873, "c": 19.876}, "sites": [["K", "6c", 0, 0, 0.1961], ["Pb", "3a", 0, 0, 0], ["Se", "6c", 0, 0, 0.3863], ["O", "18h", 0.1519, 0.8481, 0.5784]], "relaxed_in": "r²SCAN", "starting_structure": "a calculated one, made by putting other elements into a structure from the Materials Project or the Crystallography Open Database and relaxing it with the learned potential PET-OMat"}, "ground_state": {"method": "r²SCAN", "program": "dft", "energy_above_hull_meV_per_atom": 19, "magnetic_order": "none"}, "notes_on_the_results": {"notes": ["Without the coupling, the conduction edge at the zone-boundary point k = (0, 0, 1.5) has three levels within 950 meV. With it, the second pair of levels there lies 1.01 eV higher than the first, and the third 1.25 eV higher. The closest fit to one threefold level has a split-off energy of 609 meV. That doesn't count as a value, since levels so far apart may be unrelated, and fit by chance.", "Without the coupling, the valence edge isn't a threefold level that lies clear of the other bands, so it gets no split-off energy."]}, "run_times": {"this_property": ["r²SCAN+SOC single point with band energies (11 atoms, 4×4×4 k-mesh, with a search for the band edges over many further k-points): 5 s on 16 vCPUs (AMD EPYC)."]}}